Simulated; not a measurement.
{"formula": "Ca4PdGa", "space_group": "C2/c", "property": "relaxed structure and formation energy", "method": {"name": "r²SCAN", "program": "dft", "known_error": "On alloys and other crystals with few anions or none in our tests, it missed measured formation enthalpies by 0.05 eV per atom and volumes by 1.5% on average. Its competing phases and elements may have used any of our builds. Put on one zero, their energies agreed within 0.13 meV per atom in nine of ten, but about one magnetic run in fifty ended in another state."}, "notes": ["A learned potential took the relaxation's first steps, and DFT finished it. No distortion of lower symmetry was looked for, except any that an order of spins or orbitals brings, so the crystal may be unstable against one.", "The hull is built from a list of measured and predicted phases of these elements, in the same method. Most of those were relaxed by a learned potential and then loosely by DFT, which in a few left the potential's cell as it was.", "In our tests the cohesive energies of 22 transition metals missed by 0.4 eV per atom on average, and a compound carries its elements' errors in proportion.", "The states at the Fermi level are averaged over about 0.1 eV.", "A label such as Ca1 counts that element's sites, in the structure's order.", "The formation energy is relative to fcc Ca, fcc Pd (ferromagnetic in r²SCAN, unlike the real metal; the moments lower that metal by about 10 meV per Pd atom) and α-Ga.", "Our list of phases has no other structure of this formula, so none was compared."], "caution": "Some of these results are doubtful; see the notes after them.", "values": {"formation_energy_eV_per_atom": -0.434, "energy_above_hull_meV_per_atom": 49, "cohesive_energy_eV_per_atom": 2.98, "band_gap_eV": 0.0, "states_at_fermi_level_per_eV_per_atom": 0.6, "unenhanced_sommerfeld_coefficient_mJ_per_K2_per_mol_of_atoms": 1.41, "density_g_per_cm3": 3.11, "volume_Å3_per_atom": 29.94, "magnetic_order": "ferromagnetic", "kind_of_order_is_decided_in_this_method": false, "net_moment_μB_per_formula_unit": 0.34, "dimensions_of_bonding": 3, "is_polar": false, "nearest_neighbours_Å": {"Ca–Pd": 2.97, "Ca–Ga": 3.1}, "neighbours": {"Ca1": "2 Pd at 3.10 and 3.16 Å, 2 Ga at 3.15 and 3.19 Å and 8 Ca at 3.58 to 3.92 Å", "Ca2": "2 Pd at 2.97 and 3.01 Å, 2 Ga at 3.10 and 3.26 Å and 9 Ca at 3.58 to 3.96 Å", "Pd": "8 Ca at 2.97 to 3.16 Å and 2 Pd at 3.25 Å", "Ga": "8 Ca at 3.10 to 3.26 Å"}, "lowest_mixture_of_other_formulas": [{"formula": "Ca5Pd2Ga", "space_group": "I4/mcm", "share_of_atoms": 0.548, "formation_energy_eV_per_atom": -0.56, "structure_is_from": "Alexandria"}, {"formula": "Ca28Ga11", "space_group": "Imm2", "share_of_atoms": 0.348, "formation_energy_eV_per_atom": -0.362, "structure_is_from": "the Materials Project"}, {"formula": "Ca5Pd2", "space_group": "C2/c", "share_of_atoms": 0.104, "formation_energy_eV_per_atom": -0.484, "structure_is_from": "the Materials Project"}], "energy_above_that_mixture_meV_per_atom": 49}, "structure": {"cell": {"a": 9.358, "b": 13.882, "c": 6.498, "beta": 121.64}, "sites": [["Ca", "8f", 0.1252, 0.1786, 0.0899], ["Ca", "8f", 0.2022, 0.4408, 0.2762], ["Pd", "4e", 0, 0.0043, 0.25], ["Ga", "4e", 0, 0.6359, 0.25]], "relaxed_in": "r²SCAN", "before_relaxation": {"source": "a calculated one from the Alexandria database", "space_group": "C2/c", "cell": {"a": 9.328, "b": 13.985, "c": 6.262, "beta": 118.74}, "sites": [["Ca", "8f", 0.1249, 0.1778, 0.0869], ["Ca", "8f", 0.2017, 0.437, 0.2882], ["Pd", "4e", 0, 0.0024, 0.25], ["Ga", "4e", 0, 0.6352, 0.25]]}}, "notes_on_the_results": {"notes": ["In a separate calculation of its elastic constants at 0 K, a strain lowered the structure's energy, so it came out mechanically unstable. These values are for it undistorted.", "The magnetic order is undecided, since no order with opposed spins was tried. DFT often gives a metal weak moments that the real one lacks, so this one's may not be real."]}, "run_times": {"relaxation_and_ground_state": ["The learned potential PET-MAD, first guess at the structure, which DFT may not use (12 atoms): 15 s on 4 vCPUs (AMD EPYC).", "r²SCAN single point, 2 runs (12 atoms): 20 s (90 k-points, light settings) and 29 s (36 k-points, spin-polarised) on 4 vCPUs (AMD EPYC).", "r²SCAN single point, 4 runs (12 atoms): from 15 s (90 k-points, spin-polarised, light settings) to 50 s (288 k-points, spin-polarised) on 16 vCPUs (AMD EPYC), summing to 1.8 min.", "r²SCAN relaxation (12 atoms, 120 k-points, spin-polarised, 4 steps): 34 s on 16 vCPUs (AMD EPYC).", "r²SCAN single point with band energies (12 atoms, 288 k-points, bands at 186 k-points, spin-polarised): 57 s on 16 vCPUs (AMD EPYC).", "Together these used 57 vCPU-minutes."]}}